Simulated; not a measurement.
{"formula": "MgV6O5F19", "space_group": "P1", "property": "Bader charges", "method": {"name": "r²SCAN+U+rVV10 (U = 1 eV on V), with Bader's analysis of the density", "program": "our DFT code", "known_error": "In our tests on over 100 crystals, our DFT code's and VASP's mean charges of an element differed by 0.01 e in the median, and by about 0.3 e at most, in perchlorates, where our DFT code's match a calculation with all the electrons."}, "notes": ["Sites are numbered by element in the order of the structure's list, and are given only where an element's atoms differ by 0.05 e or more.", "A Bader charge is not an oxidation state: in a salt it's usually smaller, and in an alloy it also counts how the atoms share the space.", "Our own script averages the atoms' charges, and gives any maximum of the density on a bond between two like atoms of a non-metal or metalloid to those atoms.", "The remaining notes are on the crystal's structure and ground state.", "In our tests on five chlorides and bromides, the gap in r²SCAN with a U was up to 1.5 eV too narrow. We have tested no fluoride, whose gap may be several eV too narrow.", "r²SCAN+U+rVV10 can choose the wrong magnetic order, or give one to a crystal that really has none.", "A U can give moments to a compound with one d electron that really has none, as it does the metal SrVO₃, and VO₂, whose ions really pair."], "caution": "The crystal's structure or ground state is in some doubt; see the notes after the results.", "structure": {"cell": {"a": 5.431, "b": 5.384, "c": 13.021, "alpha": 102.1, "beta": 89.82, "gamma": 91.32}, "sites": [["Mg", "1a", -0.0051, 0.002, -0.0199], ["V", "1a", 0.237, 0.6289, 0.8013], ["V", "1a", 0.2697, 0.3654, 0.1684], ["V", "1a", 0.2681, 0.9266, 0.4856], ["V", "1a", 0.6652, 0.1532, 0.8023], ["V", "1a", 0.7311, 0.8266, 0.1673], ["V", "1a", 0.7747, 0.4336, 0.4835], ["O", "1a", 0.4961, 0.5846, 0.1652], ["O", "1a", 0.4639, 0.9232, 0.8068], ["O", "1a", 0.4974, 0.4112, 0.8023], ["O", "1a", 0.4481, 0.7066, 0.4918], ["O", "1a", 1.0024, 0.2572, 0.479], ["F", "1a", 0.0085, 0.373, 0.8099], ["F", "1a", -0.0096, 0.0808, 0.1405], ["F", "1a", -0.0334, 0.756, 0.491], ["F", "1a", 0.2476, 0.0868, 0.6162], ["F", "1a", 0.2063, 0.369, 0.3007], ["F", "1a", 0.2356, 0.7286, 0.9468], ["F", "1a", 0.2427, 0.2627, 0.0188], ["F", "1a", 0.2068, 0.6085, 0.6691], ["F", "1a", 0.2441, 0.9063, 0.3507], ["F", "1a", 0.5215, 0.1917, 0.4769], ["F", "1a", 0.4892, 0.0772, 0.1631], ["F", "1a", 0.7243, 0.4537, 0.3532], ["F", "1a", 0.7603, 0.0687, 0.673], ["F", "1a", 0.7448, 0.77, 0.0227], ["F", "1a", 0.7451, 0.2232, 0.9443], ["F", "1a", 0.7265, 0.5433, 0.6173], ["F", "1a", 0.7734, 0.9387, 0.2988], ["F", "1a", 0.9905, 0.5905, 0.1628], ["F", "1a", 0.9634, 0.8777, 0.8255]], "relaxed_in": "r²SCAN+U+rVV10 (U = 1 eV on V)", "starting_structure": "a calculated one from the Materials Project"}, "values": {"mean_charges_e": {"Mg": 1.79, "V": 2.43, "O": -0.82, "F": -0.65}, "charges_of_unlike_sites_e": {"V1": 2.41, "V2": 2.34, "V3": 2.48, "V4": 2.45, "V5": 2.43, "V6": 2.48, "O1": -0.92, "O2": -0.88, "O3": -0.9, "O4": -0.71, "O5": -0.71, "F1": -0.68, "F2": -0.78, "F3": -0.66, "F4": -0.56, "F5": -0.59, "F6": -0.71, "F7": -0.76, "F8": -0.53, "F9": -0.56, "F10": -0.67, "F11": -0.69, "F12": -0.56, "F13": -0.55, "F14": -0.7, "F15": -0.71, "F16": -0.55, "F17": -0.52, "F18": -0.69, "F19": -0.78}, "mean_basin_volumes_Å3": {"Mg": 4.5, "V": 6.5, "O": 14.0, "F": 13.6}}, "ground_state": {"method": "r²SCAN+U+rVV10", "program": "our DFT code", "energy_above_hull_meV_per_atom": 48, "magnetic_order": "antiferromagnetic"}, "notes_on_the_results": {"notes": ["The remaining notes are on the crystal's structure and ground state.", "The crystal's relaxation moved far from the starting structure.", "Another structure of this formula, one from the Materials Project in space group P1 too but with its atoms arranged differently, lies 9 meV per atom below the crystal."]}, "run_times": {"this_property": ["Our DFT code, r²SCAN+U+rVV10 single point with Bader charges (62 atoms, 64 k-points, spin-polarised): 25 min on 16 vCPUs (Intel Xeon)."]}}